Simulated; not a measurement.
{"formula": "PdTe2Se2", "space_group": "C2/m", "property": "relaxed structure and formation energy", "method": {"name": "r²SCAN+rVV10", "program": "dft", "known_error": "On layered crystals in our tests, it missed measured formation enthalpies by 0.08 eV per atom and volumes by 1.9% on average. Its competing phases and elements may have used any of our builds. Put on one zero, their energies agreed within 0.13 meV per atom in nine of ten, but about one magnetic run in fifty ended in another state."}, "notes": ["The values with spin–orbit coupling rest on a further run, with no atom moved. All the others leave it out.", "The hull is built from a list of measured and predicted phases of these elements, in the same method. Most of those were relaxed by a learned potential and then loosely by DFT, which in a few left the potential's cell as it was.", "In our tests the cohesive energies of 22 transition metals missed by 0.4 eV per atom on average, and a compound carries its elements' errors in proportion.", "The states at the Fermi level are averaged over about 0.1 eV.", "The formation energy is relative to fcc Pd (ferromagnetic in r²SCAN+rVV10, unlike the real metal; the moments lower that metal by about 10 meV per Pd atom), trigonal Te and trigonal Se.", "Our list of phases has no other structure of this formula, so none was compared."], "structure": {"cell": {"a": 10.279, "b": 4.048, "c": 6.582, "beta": 96.79}, "sites": [["Pd", "2a", 0, 0, 0], ["Te", "4i", 0.3881, 0, 0.7686], ["Se", "4i", 0.145, 0, 0.7142]], "relaxed_in": "r²SCAN+rVV10", "before_relaxation": {"source": "a calculated one from the Alexandria database", "space_group": "C2/m", "cell": {"a": 10.273, "b": 4.13, "c": 6.828, "beta": 97.76}, "sites": [["Pd", "2a", 0, 0, 0], ["Te", "4i", 0.3882, 0, 0.7744], ["Se", "4i", 0.1406, 0, 0.7176]]}}, "values": {"formation_energy_eV_per_atom": -0.135, "energy_above_hull_meV_per_atom": 76, "cohesive_energy_eV_per_atom": 3.11, "band_gap_eV": 0.0, "states_at_fermi_level_per_eV_per_atom": 0.37, "unenhanced_sommerfeld_coefficient_mJ_per_K2_per_mol_of_atoms": 0.88, "density_g_per_cm3": 6.34, "volume_Å3_per_atom": 27.2, "magnetic_order": "none", "formation_energy_with_spin_orbit_eV_per_atom": -0.133, "band_gap_with_spin_orbit_eV": 0.0, "states_at_fermi_level_with_spin_orbit_per_eV_per_atom": 0.38, "dimensions_of_bonding": 2, "is_polar": false, "nearest_neighbours_Å": {"Te–Se": 2.48, "Pd–Se": 2.53}, "neighbours": {"Pd": "2 Se at 2.53 Å and 4 Te at 2.71 Å [PdSe₂Te₄ octahedron, angles 80 to 100°]", "Te": "1 Se at 2.48 Å and 2 Pd at 2.71 Å", "Se": "1 Te at 2.48 Å and 1 Pd at 2.53 Å (Te–Se–Pd 124°)"}, "lowest_mixture_of_other_formulas": [{"formula": "TeSe2", "space_group": "C2", "share_of_atoms": 0.4, "formation_energy_eV_per_atom": -0.014, "structure_is_from": "the Materials Project"}, {"formula": "PdTeSe", "space_group": "P3m1", "share_of_atoms": 0.4, "formation_energy_eV_per_atom": -0.34, "structure_is_from": "the Materials Project"}, {"formula": "PdTe2", "space_group": "P-3m1", "share_of_atoms": 0.2, "formation_energy_eV_per_atom": -0.349, "structure_is_from": "the Materials Project"}], "energy_above_that_mixture_meV_per_atom": 76}, "notes_on_the_results": {"notes": ["DFT reaches this structure both by itself and after a learned potential has taken the relaxation's first steps. No distortion of lower symmetry was looked for, except any that an order of spins or orbitals brings, so the crystal may be unstable against one.", "The strongest bonds, judged by their lengths, form layers, and the shortest contact between those is Te–Se at 3.75 Å.", "No lower state came from starting with parallel or opposed spins."]}, "run_times": {"relaxation_and_ground_state": ["The learned potential PET-MAD, first guess at the structure, which DFT may not use (5 atoms): 13 s on 4 vCPUs (AMD EPYC).", "r²SCAN+rVV10 single point, 8 runs (5 atoms): from 8 s (72 k-points, spin-polarised) to 17 s (288 k-points, spin-polarised, light settings) on 4 vCPUs (AMD EPYC), summing to 93 s.", "r²SCAN+rVV10 single point, 4 runs (10 atoms, 144 k-points, spin-polarised, light settings): 8 to 13 s each on 16 vCPUs (AMD EPYC), summing to 43 s.", "r²SCAN+rVV10 relaxation, 3 runs (5 atoms): from 8 s (288 k-points, 2 steps) to 29 s (750 k-points, 8 steps) on 16 vCPUs (AMD EPYC), summing to 58 s.", "r²SCAN+rVV10 relaxation, 2 runs (5 atoms, 108 k-points): 13 s (6 steps) and 13 s (4 steps) on 4 vCPUs (AMD EPYC).", "r²SCAN+rVV10 single point with band energies (5 atoms, 360 k-points, bands at 432 k-points): 11 s on 16 vCPUs (AMD EPYC).", "r²SCAN+rVV10 single point with density of states (5 atoms, 162 k-points, 1,296-point k-mesh for the density of states): 8 s on 16 vCPUs (AMD EPYC).", "r²SCAN+rVV10+SOC single point with density of states (5 atoms, 162 k-points, 1,296-point k-mesh for the density of states): 25 s on 16 vCPUs (AMD EPYC).", "Together these used 47 vCPU-minutes."]}}